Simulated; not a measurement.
{"formula": "Pd2Ge3", "space_group": "Pnma", "property": "optical response and colour of a metal", "method": {"name": "r²SCAN", "program": "dft", "known_error": "In our tests on 21 metals, its reflectance near 633 nm missed the measured one by 4 percentage points in the median, but by 19 to 28 in copper, TiN and AuAl₂, and in an earlier test by 38 in VN."}, "notes": ["The spectrum is that of independent particles, without local fields or spin–orbit coupling. The free electrons' damping isn't calculated, but taken as 0.1 eV. The transitions between bands are smeared by 0.1 eV, and their lifetimes, which would smooth peaks and dips, are left out.", "A reflectance is a flat surface's at normal incidence, and the colour is that of its mirror reflection in daylight. They and ε are means over polarisations. The film is free-standing and has that mean ε, and the sunlight is AM1.5G. The sphere is far smaller than the wavelength, and a value for a range is a mean over photon energy.", "The lowest plasmon is taken as the first energy at which ε₁ rises through zero with an ε₂ under 2, or under 5 if that zero is sharp. The strongest peak of energy loss can lie far higher. Over 8 eV ε₁ often grazes zero, so the plasmon can be many eV wide, and another zero could have counted. Its energy hasn't been tested against measurement."], "structure": {"cell": {"a": 16.778, "b": 3.245, "c": 6.328}, "sites": [["Pd", "4c", 0.0036, 0.25, 0.1918], ["Pd", "4c", 0.3303, 0.25, 0.2013], ["Ge", "4c", 0.0696, 0.25, 0.5484], ["Ge", "4c", 0.2723, 0.25, 0.8344], ["Ge", "4c", 0.3875, 0.25, 0.579]], "relaxed_in": "r²SCAN", "starting_structure": "a guess, made by putting other elements into another crystal's structure, and relaxing or resizing it with learned potentials"}, "values": {"unscreened_plasma_energy_of_free_electrons_eV": 3.75, "least_unscreened_plasma_energy_over_polarisations_eV": 1.9, "polarisation_of_plasmon_and_onset": "along b", "lowest_plasmon_eV": 17.39, "interband_onset_eV": null, "reflectance_percent": {"450 nm": 58, "550 nm": 59, "633 nm": 59, "650 nm": 58}, "permittivity_at_633_nm": {"ε1": 0.53, "ε2": 28}, "interband_ε2": {"0.5 eV": 61, "0.75 eV": 48, "1 eV": 46, "1.25 eV": 38, "1.5 eV": 35, "2 eV": 28, "3 eV": 18, "5 eV": 8.3}, "colour_CIELAB": {"L*": 81, "a*": 0, "b*": 1, "C*": 1}, "sunlight_absorbed_by_an_opaque_piece_percent": 38, "daylight_through_a_10_nm_film_percent": 17, "width_of_hyperbolic_range_eV": 0.0, "absorption_of_a_small_sphere_in_water_um2_per_um3": {"400 to 700 nm": 12, "700 to 1350 nm": 3.9}, "mean_interband_ε2_from_800_to_2500_nm": 45}, "ground_state": {"method": "r²SCAN", "program": "dft", "energy_above_hull_meV_per_atom": 78, "magnetic_order": "none"}, "notes_on_the_results": {"notes": ["The free electrons' plasma energy is 3.75 eV (1.9 along a, 4.9 along b and 3.8 along c). The plasmon is given for light polarised along b, where the crystal conducts best. With the transitions between bands, the lowest plasmon lies at 17.39 eV, where that polarisation's ε₁ rises through zero and ε₂, with the free electrons' part, is 0.90.", "For light polarised along b, the ε₂ of the transitions between bands is already over 1 at 0.3 eV, the lowest energy that is looked at, so no onset is given. A clear window, in which it stays under 1 just above the plasmon, is looked for only where the plasmon lies under 5 eV.", "At 633 nm, by axis, ε is 2.0 + 32i along a, −2.4 + 24i along b and 1.9 + 27i along c. Depending on the polarisation, it reflects 60% along a, 58% along b and 57% along c, a contrast of 3 points.", "The absorption of a small sphere of it in water has no strong, clear peak between 0.5 and 5 eV, but rises to 64 μm² per μm³ by 5 eV. The sphere's plasmon needs ε₁ near −3.5 and a small ε₂.", "From 0.3 eV, the lowest energy that is looked at, to 2.05 eV, ε₁ is negative for one polarisation and positive for another. But to count as hyperbolic it has to be larger in size than ε₂ in both, and no such range is 0.05 eV wide. Within that stretch it comes nearest at 0.40 eV, where ε is 52 + 65i along a, −96 + 89i along b and −30 + 84i along c."]}, "run_times": {"this_property": ["r²SCAN single point with independent-particle optics (20 atoms, 180 k-points, 90-point k-mesh for the optics, 302 bands, k·p interpolation between the k-points): 2.0 min on 16 vCPUs (AMD EPYC)."]}}